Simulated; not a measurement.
{"formula": "Cs2KYF6", "space_group": "Fm-3m", "property": "elastic stiffness", "method": {"name": "r²SCAN, from the stresses under strains of about 1% with the atoms relaxed, at 0 K", "program": "dft", "known_error": "In our tests of r²SCAN on semiconductors and insulators without moments, the bulk modulus was typically 6% from the measured one (167 crystals), and the shear modulus 4%, mostly too high (57)."}, "notes": ["The constants are the independent ones, in Voigt's notation.", "The first three moduli are a polycrystal's, as Hill's means of Reuss's and Voigt's bounds, and they give the sound speeds and the Debye temperature. The hydrostatic bulk modulus is a single crystal's, in the limit of zero pressure. The minimum conductivity is Cahill's estimate of what vibrations alone would carry in the same solid fully disordered, at high temperature, and isn't the crystal's.", "An elastically stable crystal can still have unstable vibrations.", "The remaining notes are on the crystal's structure and ground state.", "The gap of a halide in r²SCAN is typically 25 to 35% too narrow, by our tests."], "values": {"bulk_modulus_GPa": 34.4, "shear_modulus_GPa": 16.9, "young_modulus_GPa": 43.5, "poisson_ratio": 0.29, "elastically_stable": true, "elastic_constants_GPa": {"C11": 73.4, "C12": 14.9, "C44": 11.5}, "density_g_per_cm3": 4.01, "hydrostatic_bulk_modulus_GPa": 34.4, "bulk_modulus_bounds_GPa": [34.4, 34.4], "shear_modulus_bounds_GPa": [15.1, 18.6], "universal_anisotropy_index": 1.2, "bulk_over_shear_modulus": 2.04, "young_moduli_along_x_y_z_GPa": [68.4, 68.4, 68.4], "linear_compressibilities_along_x_y_z_per_TPa": [9.69, 9.69, 9.69], "longitudinal_sound_speed_km_per_s": 3.76, "transverse_sound_speed_km_per_s": 2.05, "mean_sound_speed_km_per_s": 2.29, "debye_temperature_K": 247, "minimum_lattice_thermal_conductivity_W_per_m_K": 0.57}, "structure": {"cell": {"a": 9.436}, "sites": [["Cs", "8c", 0.25, 0.25, 0.25], ["K", "4a", 0, 0, 0], ["Y", "4b", 0.5, 0.5, 0.5], ["F", "24e", 0.2704, 0, 0]], "relaxed_in": "r²SCAN", "starting_structure": "a measured one from the Crystallography Open Database"}, "ground_state": {"method": "r²SCAN", "program": "dft", "energy_above_hull_meV_per_atom": 0, "magnetic_order": "none"}, "run_times": {"this_property": ["r²SCAN relaxation in a fixed cell for the elastic constants, 2 runs (10 atoms, 5×5×5 k-mesh, 4 steps): 9 to 11 s each on 16 vCPUs (AMD EPYC)."]}}